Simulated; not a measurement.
{"formula": "Al4SnSe7", "space_group": "Pc", "property": "point defect", "of": {"defect": "Sn on Al's site", "site": ["Al", "2a", 0, 0.0598, 0]}, "method": {"name": "r²SCAN+rVV10 supercell at one k-point, searched from several starting structures in PBEsol, corrected for its size, and set against HSE06's band edges", "program": "VASP 6.6.1, with our DFT code for the band edges and the permittivity, and pydefect 0.10.1 for the correction"}, "notes": ["Charges from +1 to −1 were calculated, in a supercell of 48 atoms whose images lie 10.1 Å apart. There, at one mean-value k-point, away from Γ, VASP relaxed 13 defect structures with PBEsol, and then, with r²SCAN+rVV10, the best at each charge that the defect held. A relaxation stops, often at its first step in the second functional, once it is predicted to gain under 4 meV more in the first or 8 meV in the second, and that gain is counted. One that runs out of steps may have up to 50 meV left. The size correction (after Kumagai and Oba) uses a static permittivity of 7.3 to 19.4 by axis. Of three sites it is on the one that is lowest at a charge of +1, by 0.02 and 0.13 eV in PBEsol. Its other charges were started only there, and on another site its levels may differ. Of the four sites that Al has, only three were calculated.", "Only the nearest neighbours are listed, so longer bonds may be left out.", "The remaining notes are on the crystal's structure and ground state.", "The gap in r²SCAN+rVV10 is typically 20 to 30% too narrow, by our tests."], "caution": "Some of these results are doubtful; see the notes after them.", "structure": {"cell": {"a": 7.597, "b": 6.685, "c": 13.022, "beta": 106.45}, "sites": [["Al", "2a", 0, 0.0598, 0], ["Al", "2a", 0.2489, 0.4235, 0.5067], ["Al", "2a", 0.3708, 0.2467, 0.2404], ["Al", "2a", 0.5041, 0.0722, 0.0025], ["Sn", "2a", 0.8457, 0.3657, 0.1917], ["Se", "2a", 0.0914, 0.0582, 0.1922], ["Se", "2a", 0.2144, 0.2437, 0.9266], ["Se", "2a", 0.3669, 0.4165, 0.693], ["Se", "2a", 0.4807, 0.2654, 0.4364], ["Se", "2a", 0.6058, 0.053, 0.1946], ["Se", "2a", 0.7304, 0.2618, 0.9534], ["Se", "2a", 0.958, 0.2732, 0.4354]], "relaxed_in": "r²SCAN+rVV10", "starting_structure": "a guess, made by putting other elements into another crystal's structure, and relaxing or resizing it with learned potentials"}, "values": {"stable_charges": null, "transition_levels": null, "formation_energy_with_fermi_level_at_valence_band_top_eV": null, "formation_energy_with_fermi_level_in_mid_gap_eV": null}, "ground_state": {"method": "r²SCAN+rVV10", "program": "our DFT code", "energy_above_hull_meV_per_atom": 0, "magnetic_order": "none"}, "notes_on_the_results": {"notes": ["The band edges are HSE06's, by our DFT code, 3.2 eV apart. Aligned by the mean electrostatic potential, HSE06's valence-band top lies 0.26 eV below r²SCAN+rVV10's, and its conduction-band bottom 0.16 eV above r²SCAN+rVV10's, whose gap is 2.79 eV with the supercell's settings. These values leave out spin–orbit coupling, which narrows the ground state's gap by 0.07 eV. Unless it is said below, a deep level stays put while those edges move, so its depth changes by that edge's shift.", "The defect's levels aren't settled, since at a charge of −1 the whole cell rearranged. Started from the same rearrangement, the perfect supercell gains nothing that matters in PBEsol, so the rearrangement is the defect's own, and reaches too far for this cell.", "The study goes on without counting those runs of the defect, so none of the numbers below is settled. As the Fermi level rises through the gap, the defect's charge goes from +1 to 0, then −1. (+1/0) lies 1.83 eV above the valence-band top and 1.38 eV below the conduction-band bottom. (0/−1) lies 1.85 eV above the valence-band top and 1.36 eV below the conduction-band bottom. A missing state could only deepen the donor level.", "At a charge of +1, it has 4 Se at 2.52 to 2.59 Å, where Al had 4 Se at 2.37 to 2.44 Å. At a charge of 0, with one unpaired electron and 83% of the atoms' spin on one Sn and three Se, it has 4 Se at 2.65 to 2.73 Å, where Al had 4 Se at 2.37 to 2.44 Å. At a charge of −1, it has 4 Se at 2.78 to 2.88 Å, where Al had 4 Se at 2.37 to 2.44 Å, and lies 0.8 Å off the site.", "Formation energy, not settled: 0.90 eV with the Fermi level in mid-gap (−0.71 eV at the valence-band top and −0.24 eV at the conduction-band bottom), under the conditions of growth that favour the defect most, with chemical potentials, counted from the elements at 0 K, of −0.58 eV for Sn and −1.95 eV for Al, in equilibrium with solid SnSe from the Materials Project and solid SnSe₂ from the Materials Project. Under the conditions that favour it least, it costs 0.44 eV more. Where the energy is below zero, the defect would form until it had moved the Fermi level.", "At a charge of 0 the defect can capture a hole from the valence-band top, which frees 1.83 eV. Its luminescence isn't settled, since its levels aren't, so these numbers are only for information. The atoms then move, by 6.4 amu^½ Å in mass-weighted distance, and give 0.71 eV to phonons, so the emission peaks at 1.12 eV. Of that relaxation, 0.15 eV is the correction for the cell's size, mostly for the ions' polarisation beyond it. The motion and its forces are only those within the cell. By the forces that set off that motion, the phonons' mean energy is 22 meV, and so the Huang–Rhys factor is 33. That makes the band 0.29 eV wide at half its height in the cold, and 0.47 eV at 300 K. The two states' parabolas cross 0.44 eV up, which is the classical barrier to capture without light. Any error in HSE06's gap passes into these energies.", "At a charge of −1 at least one starting structure didn't settle, or rearranged the whole cell, and is left out.", "These further numbers aren't settled. Another state at a charge of −1 isn't counted, since the whole cell rearranged. If it is counted, then by r²SCAN+rVV10's own states, at +1, 0 and −1, (+1/−1) lies 1.50 eV below the conduction-band bottom."], "on_the_method": {"known_error": "This sort of defect wasn't checked systematically, but donors' levels deeper than 0.1 eV were 0.4 eV from measured ones on average, and anion vacancies' 0.6 eV; formation energies were 0.5 eV off for Schottky and Frenkel pairs, nearly all in halides, and a like calculation of neutral oxygen vacancies was 0.8 eV off."}}, "run_times": {"this_property": ["Our DFT code, r²SCAN single point (24 atoms, 18 k-points): 26 s on 4 vCPUs (AMD EPYC).", "Our DFT code, r²SCAN single point (24 atoms, 72 k-points): 26 s on 16 vCPUs (AMD EPYC).", "Our DFT code, r²SCAN single point with band energies, 5 runs (24 atoms): from 15 s (18 k-points, bands at 8 k-points) to 51 s (18 k-points, bands at 69 k-points) on 16 vCPUs (AMD EPYC), summing to 2.4 min.", "Our DFT code, HSE06 single point with band energies (24 atoms, 18 k-points, bands at 5 k-points): 4.8 min on 32 vCPUs (AMD EPYC).", "Our DFT code, r²SCAN DFPT Γ-point phonons, permittivity and Born charges with their ground state (24 atoms, 18 k-points, further k-points of its own for the field's response): 2.7 min on 16 vCPUs (AMD EPYC).", "Our DFT code, r²SCAN DFPT Γ-point phonons with their ground state (24 atoms, 60 k-points): 3.5 min on 16 vCPUs (AMD EPYC).", "pydefect, finite-size charge corrections, 15 runs: 2 to 3 s each on 4 vCPUs (Intel Xeon), summing to 32 s.", "Its runs, timed or not, include those on the perfect crystal, and any on an element, but not those behind its hull of competing phases."]}}